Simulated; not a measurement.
{"formula": "BaAgScS3", "space_group": "Pnma", "property": "point defect", "of": {"defect": "Ba on Ag's site"}, "method": {"name": "HSE06 supercell at one k-point, with the atoms held where r²SCAN left them after a search in PBEsol, and corrected for its size", "program": "VASP 6.6.1, with our DFT code for the band gap and the permittivities, and pydefect 0.10.1 for the correction"}, "notes": ["Charges from +1 to −1 were calculated, in a supercell of 72 atoms whose images lie 10.1 Å apart. There, at one mean-value k-point, away from Γ, VASP relaxed ten defect structures with PBEsol, and then, with r²SCAN, the best at each charge that the defect held. A relaxation stops, often at its first step in the second functional, once it is predicted to gain under 4 meV more in the first or 8 meV in the second, and that gain is counted. One that runs out of steps may have up to 50 meV left. The size correction (after Kumagai and Oba) uses a static permittivity of 13 to 20 by axis.", "Only the nearest neighbours are listed, so longer bonds may be left out.", "A shallow level's depth isn't the hybrid's own, since the model takes its mass and permittivity from the study in r²SCAN.", "The remaining notes are on the crystal's structure and ground state.", "r²SCAN puts Cu's and Ag's filled d levels too high, so such a compound's gap is typically 0.6 to 1.1 eV too narrow, and can close."], "caution": "Some of these results are doubtful; see the notes after them.", "structure": {"cell": {"a": 13.721, "b": 4.006, "c": 10.132}, "sites": [["Ag", "4c", 0.0047, 0.25, 0.0959], ["Ba", "4c", 0.2651, 0.25, 0.5464], ["Sc", "4c", 0.4837, 0.25, 0.838], ["S", "4c", 0.1073, 0.25, 0.8612], ["S", "4c", 0.136, 0.25, 0.2666], ["S", "4c", 0.4097, 0.25, 0.0684]], "relaxed_in": "r²SCAN", "starting_structure": "a calculated one from the Open Quantum Materials Database"}, "values": {"host_band_gap_eV": 1.88, "stable_charges": [1, 0], "transition_levels": [{"charges": "+1/0", "above_valence_band_eV": 1.84, "below_conduction_band_eV": 0.04, "kind": "shallow donor"}]}, "ground_state": {"method": "r²SCAN", "program": "our DFT code", "energy_above_hull_meV_per_atom": 22, "magnetic_order": "none"}, "notes_on_the_results": {"notes": ["VASP then ran HSE06 on two of the defect's structures and on the perfect cell, with the atoms held. Those are the states that were stable in r²SCAN or might become so, and the hybrid hasn't tested any other charge. The valence-band top is the perfect cell's highest level, moved by r²SCAN's step from its k-point to the true top, and the gap of 1.9 eV is HSE06's by our DFT code.", "As the Fermi level rises through the gap, the defect's charge goes from +1 to 0. (+1/0) is shallow: no deeper state of its electron was found, and a hydrogen-like model with a calculated band mass of 0.8 free-electron masses binds it by roughly 0.037 eV. No negative state was found to be stable in the gap.", "Counting from the valence-band top, the study from r²SCAN's energies, in the same gap, has (+1/0) shallow, about 0.037 eV from the conduction-band bottom by a hydrogen-like model.", "At a charge of +1, it has 6 S at 2.94 to 3.53 Å, 2 Ag at 3.18 Å and 1 Ba at 3.42 Å, where Ag had 4 S at 2.50 to 2.76 Å, 2 Ag at 2.79 Å and 1 Ba at 3.59 Å, and lies 0.7 Å off the site, and 2 Ag atoms have moved 1.5 Å off their sites.", "In HSE06 some of the charge is in a band at a charge of 0, so that state is left out.", "At a charge of −1 the extra electrons spread widely from each of the search's usual starting structures that settled in PBEsol, whose conduction band lies too low. So four distorted starting structures were relaxed again at a k-point where that band lies 0.44 eV higher. None gave a settled structure with those electrons localised in the gap. A DX centre isn't ruled out.", "These further numbers aren't settled. A state at a charge of 0 isn't counted, since some of the charge is in a band. If it is counted, then by HSE06's own states, at +1 and 0, (+1/0) lies 0.06 eV inside the conduction band. The energy of so spread an electron depends on the cell. At its one k-point, the perfect crystal's lowest empty level lies 0.24 eV above the conduction-band bottom, and the electron gains up to 0.08 eV by exchange with itself."], "on_the_method": {"known_error": "This sort of defect wasn't checked systematically, but donors' levels deeper than 0.1 eV were 0.3 eV from measured ones on average, and anion vacancies' 0.5 eV."}}, "run_times": {"this_property": ["Our DFT code, r²SCAN single point (24 atoms, 20 k-points): 15 s on 4 vCPUs (Intel Xeon).", "Our DFT code, HSE06 single point (24 atoms, 32 k-points): 2.3 min on 32 vCPUs (Intel Xeon).", "Our DFT code, r²SCAN single point with band energies (24 atoms, 63 k-points, bands at 4 k-points): 12 s on 16 vCPUs (Intel Xeon).", "Our DFT code, r²SCAN DFPT Γ-point phonons, permittivity and Born charges with their ground state (24 atoms, 48 k-points, further k-points of its own for the field's response): 4.8 min on 16 vCPUs (Intel Xeon).", "pydefect, finite-size charge corrections, 10 runs: 2 to 3 s each on 4 vCPUs (AMD EPYC), summing to 25 s.", "Its runs, timed or not, include those on the perfect crystal, and the semilocal search for the defect's structures."]}}